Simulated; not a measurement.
{"formula": "Co2TeSeBr2", "space_group": "Pmm2", "property": "band gap", "method": {"name": "HSE06, without phonons or spin–orbit coupling", "program": "dft", "known_error": "In our tests HSE06 left no gap in two magnets that are measured to have one of about 1 eV or more."}, "notes": ["The calculation keeps the crystal's symmetry, so it could miss a gap that needs orbitals or charges to order, or atoms to pair.", "The remaining notes are on the crystal's structure and ground state.", "Without a U, r²SCAN+rVV10 can turn an insulating oxide or halide with moments into a metal.", "r²SCAN+rVV10 can give a metal moments that are too large, or that the real one lacks, and can choose the wrong order."], "values": {"band_gap_eV": 0.0}, "structure": {"cell": {"a": 3.538, "b": 4.961, "c": 7.537}, "sites": [["Co", "1a", 0, 0, 0], ["Co", "1d", 0.5, 0.5, 0.2893], ["Te", "1b", 0, 0.5, 0.0629], ["Se", "1c", 0.5, 0, 0.2129], ["Br", "1b", 0, 0.5, 0.5076], ["Br", "1c", 0.5, 0, 0.7836]], "relaxed_in": "r²SCAN+rVV10", "starting_structure": "a calculated one, made by putting other elements into a structure from the Materials Project or the Crystallography Open Database and relaxing it with the learned potential PET-OMat"}, "ground_state": {"method": "r²SCAN+rVV10", "program": "dft", "energy_above_hull_meV_per_atom": 139, "band_gap_eV": 0.0, "band_gap_with_spin_orbit_eV": 0.0, "magnetic_order": "antiferromagnetic"}, "notes_on_the_results": {"notes": ["The bands touch, cross or nearly do, so any gap is under 0.05 eV.", "The band edges aren't followed once the gap has closed, so how far the bands overlap or have crossed is unknown."]}, "run_times": {"this_property": ["HSE06 single point with band energies, 4 runs (12 atoms, 64 k-points, spin-polarised): from 80 s (bands at 1 k-point) to 3.6 min (bands at 10 k-points) on 16 vCPUs, summing to 10 min.", "HSE06 single point with band energies (12 atoms, 64 k-points, bands at 2 k-points, spin-polarised): 1.7 min on 32 vCPUs (Intel Xeon).", "PBEsol+U single point, 5 runs (12 atoms, 12 k-points, spin-polarised): 9 to 24 s each on 4 vCPUs, summing to 79 s.", "PBEsol+U search for the lowest filling of the orbitals (12 atoms, 12 k-points, spin-polarised, light settings): 42 s on 4 vCPUs (AMD EPYC).", "PBEsol+U single point (12 atoms, 12 k-points, spin-polarised): 21 s on 4 vCPUs (AMD EPYC).", "Together these used 3.7 vCPU-hours."]}}